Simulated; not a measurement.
{"formula": "Na2MnIr2S6", "space_group": "C2/m", "property": "band gap", "method": {"name": "HSE06, without phonons or spin–orbit coupling, but for the values that name the coupling", "program": "dft", "known_error": "In our tests on 44 magnetic insulators of 3d metals, HSE06 missed the measured gap, mostly an edge of absorption, by 0.7 eV on average, and was usually too wide."}, "notes": ["Whether the gap is direct is judged in the zone of the magnetic cell, which is twice as large as the crystal's primitive cell and folds its bands.", "HSE06 can hold up moments and open a false gap in a compound that is really a metal, as many with one d electron or a mixed valence are.", "That is with the moments along c, and is only an estimate, since a magnet's band edges may be other states in the two methods.", "The remaining notes are on the crystal's structure and ground state.", "r²SCAN can choose the wrong magnetic order, or give one to a crystal that really has none."], "structure": {"cell": {"a": 6.137, "b": 10.663, "c": 6.793, "beta": 107.66}, "sites": [["Na", "4g", 0, 0.1658, 0], ["Mn", "2c", 0, 0, 0.5], ["Ir", "4h", 0, 0.3326, 0.5], ["S", "4i", 0.2687, 0, 0.3108], ["S", "8j", 0.2304, 0.1671, 0.6896]], "relaxed_in": "r²SCAN", "starting_structure": "a calculated one from the Alexandria database"}, "values": {"band_gap_eV": 0.96, "gap_type": "indirect", "least_direct_gap_eV": 1.04, "band_gap_with_spin_orbit_eV": 0.85}, "ground_state": {"method": "r²SCAN", "program": "dft", "energy_above_hull_meV_per_atom": 33, "band_gap_eV": 0.58, "band_gap_with_spin_orbit_eV": 0.47, "magnetic_order": "antiferromagnetic"}, "notes_on_the_results": {"notes": ["The gap with spin–orbit coupling is HSE06's, less the 0.11 eV that the coupling takes from the gap in r²SCAN on this structure."]}, "run_times": {"this_property": ["HSE06 single point with band energies (22 atoms, 24 k-points, bands at 5 k-points, spin-polarised): 1.7 min on 16 vCPUs (Intel Xeon).", "PBEsol+U single point (22 atoms, 9 k-points, spin-polarised): 22 s on 4 vCPUs (Intel Xeon).", "HSE06 single point (22 atoms, 24 k-points, spin-polarised): 31 s on 16 vCPUs (AMD EPYC).", "Together these used 37 vCPU-minutes."]}}